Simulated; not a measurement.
{"formula": "FeTi3S6", "space_group": "P-31c", "property": "magnetic moments under pressure", "method": {"name": "r²SCAN, from cells of slightly less and more volume with the shape and atoms relaxed, at 0 K", "program": "dft", "known_error": "In our tests of r²SCAN on three strongly magnetic metals, the net moment's fall with pressure was within 12% of the measured one in two of them, but three times too small in YFe₂, and in 29 crystals whose d ln m/d ln V was 1 or more, another meta-GGA found no magnetic order in half, and typically differed by a factor of two in the rest."}, "notes": ["The remaining notes are on the crystal's structure and ground state.", "A real form can lie above another if it is made at high pressure or temperature. DFT can also misrank two forms, as r²SCAN puts rutile above anatase, and hcp Co above bcc.", "r²SCAN can give a metal moments that are too large, or that the real one lacks, and can choose the wrong order."], "caution": "The crystal's structure or ground state is in some doubt; see the notes after the results.", "values": {"log_moment_slope_with_log_volume": 0.25, "hydrostatic_bulk_modulus_GPa": 71.2}, "structure": {"cell": {"a": 6.029, "c": 11.458}, "sites": [["Fe", "2b", 0, 0, 0], ["Ti", "2c", "1/3", "2/3", 0.25], ["Ti", "4f", "1/3", "2/3", 0.4986], ["S", "12i", 0.0051, 0.3383, 0.1235]], "relaxed_in": "r²SCAN", "starting_structure": "a calculated one from the Materials Project"}, "ground_state": {"method": "r²SCAN", "program": "dft", "energy_above_hull_meV_per_atom": 52, "magnetic_order": "antiferromagnetic"}, "notes_on_the_results": {"notes": ["With 2% less and more volume (steps of 0.02 in ln V), and the shape and atoms relaxed, in the same magnetic order, the pressure changes by +1.49 and −1.36 GPa, which is a bulk modulus of 71.2 GPa. Each 1% of volume changes a by 0.36% and c by 0.28%.", "The integral of the spin density's size, which is 0.49 μB per atom, changes by −0.62% when squeezed and by +0.39% when stretched, so d ln m/d ln V is 0.25.", "The remaining notes are on the crystal's structure and ground state.", "The crystal lies 52 meV per atom above another structure of this formula, one from the Materials Project in space group R-3.", "A distortion to a lower symmetry strains the crystal by up to 0.7% and shifts atoms by up to 0.07 Å, which is averaged out in the structure that is given.", "The ground state's bands, in r²SCAN, touch or overlap only slightly, and that functional can close a real gap."]}, "run_times": {"this_property": ["r²SCAN relaxation in a fixed cell, 7 runs (40 atoms, 128 k-points, spin-polarised): from 2.3 min (1 step) to 24 min (6 steps) on 16 vCPUs, summing to 59 min."]}}